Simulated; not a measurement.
{"material": "amorphous Mg₀.₈Si₀.₂O₀.₇₃N₀.₃₁ on monolayer MoS₂", "family": "amorphous insulators on monolayer channels", "design": {"channel": "MoS2", "host": "Mg", "guest": "Si", "share": 0.2, "nitrogen": 0.3}, "what": "one cell of amorphous Mg₀.₈Si₀.₂O₀.₇₃N₀.₃₁", "formula": "Mg52N20O48Si13", "method": "Quenched from the melt with the learned potential PET-MAD, which also gave the vibrations, and relaxed with its cell in r²SCAN (our DFT code). The gap with vibrations is from one snapshot, so its difference from the gap at rest is noisy. A gap is at Γ. It passes over one filled level for every 20 anions, and up to as many empty ones that are spread over fewer than ten atoms. The optical permittivity is from r²SCAN in VASP.", "check_against_measurements": {"summary": "This method failed its check, against 20 barriers for holes by photoemission on MoS₂ and WS₂ of one or more layers. A change of insulator was 1.31 eV off (root mean square), where 0.5 was allowed and predicting no change gives 1.28. The values were 1.0 eV off, and the worst, one each of TiO₂ and ZnO, 2.5 eV. Three changes of channel on silica were 0.95 eV off, against 0.57. Six conduction edges by internal photoemission were from 0.4 eV too low to 1.4 eV too high. These figures are from before hydrogen was tethered to the anions in the melt. The channel's gap, which the barrier for electrons subtracts, is unchecked, as are the density, the permittivity and the bonds.", "properties": {}}, "caveats": ["By our own rule, a cell is partly crystallised if its cations' strongest Bragg peak is over half a perfect crystal's. Glassy ones have 0.15 to 0.4 of it, and some lie between.", "The hybrid's gaps of these glasses can miss those of real films by about 2 eV either way. Silica's is 9.9 eV against a measured 8.9 (Afanas'ev and Stesmans, 2000)."], "quench_ps": 13.8, "partly_crystallised": false, "density_g_cm3": 2.771, "optical_permittivity_zz": 3.219, "gap_ev": {"r2scan": 2.711, "hse06": 3.451, "dielectric_dependent_pbe0": 4.655, "dielectric_dependent_pbe0_with_vibrations": 4.475}, "cations": {"Mg": {"anions_around": 4.269, "median_bond_angstrom": 2.044}, "Si": {"anions_around": 4.0, "median_bond_angstrom": 1.68}}, "largest_force_left_ev_angstrom": 0.027, "structure_from_learned_potential": {"lattice_angstrom": [[11.718, 0.0, 0.0], [0.0, 11.718, 0.0], [0.0, 0.0, 11.718]], "sites_fractional": [["Mg", 0.2442, 0.6616, 0.49], ["Mg", 0.8711, 0.8531, 0.054], ["Si", 0.1679, 0.099, 0.1706], ["Mg", 0.0676, 0.0154, 0.9376], ["O", 0.019, 0.4319, 0.3255], ["Mg", 0.0988, 0.7766, 0.8567], ["O", 0.6033, 0.9411, 0.2039], ["Mg", 0.0739, 0.7351, 0.3459], ["O", 0.1916, 0.8066, 0.0264], ["Mg", 0.0844, 0.4652, 0.5804], ["O", 0.3772, 0.6142, 0.1304], ["Mg", 0.5402, 0.1639, 0.3852], ["O", 0.8084, 0.708, 0.7742], ["O", 0.5022, 0.6699, 0.3743], ["Mg", 0.8674, 0.8224, 0.3126], ["Si", 0.7164, 0.0149, 0.2446], ["Mg", 0.1329, 0.8706, 0.1811], ["N", 0.9798, 0.8344, 0.4629], ["N", 0.4052, 0.9621, 0.7271], ["O", 0.8728, 0.24, 0.6823], ["Mg", 0.97, 0.4517, 0.1681], ["Mg", 0.9835, 0.2598, 0.2992], ["N", 0.9508, 0.8907, 0.8775], ["Mg", 0.8831, 0.4866, 0.4179], ["O", 0.7228, 0.7688, 0.0263], ["O", 0.9857, 0.157, 0.8976], ["Mg", 0.5846, 0.801, 0.12], ["Si", 0.4885, 0.7437, 0.4982], ["O", 0.0154, 0.4702, 0.7353], ["Mg", 0.431, 0.3397, 0.8149], ["O", 0.2898, 0.567, 0.9188], ["O", 0.7771, 0.9642, 0.3655], ["Si", 0.9562, 0.2479, 0.5636], ["O", 0.6052, 0.3919, 0.2], ["Mg", 0.2704, 0.4936, 0.067], ["O", 0.536, 0.069, 0.931], ["O", 0.4396, 0.8825, 0.0443], ["O", 0.0427, 0.6309, 0.9194], ["Mg", 0.6694, 0.7291, 0.8708], ["Si", 0.6429, 0.1611, 0.8862], ["O", 0.2168, 0.8347, 0.7483], ["Mg", 0.2955, 0.2212, 0.3366], ["Mg", 0.6476, 0.4484, 0.8047], ["N", 0.8363, 0.9272, 0.6654], ["Mg", 0.3293, 0.936, 0.3559], ["Mg", 0.4624, 0.2615, 0.5834], ["Mg", 0.0692, 0.2635, 0.0169], ["O", 0.2501, 0.4979, 0.5842], ["N", 0.6974, 0.5272, 0.3661], ["O", 0.934, 0.386, 0.5378], ["Mg", 0.6117, 0.2388, 0.1409], ["Mg", 0.5067, 0.0283, 0.096], ["Mg", 0.8147, 0.3573, 0.0029], ["O", 0.5983, 0.6403, 0.1867], ["Mg", 0.3438, 0.6753, 0.2799], ["Mg", 0.1804, 0.4408, 0.2788], ["Mg", 0.7332, 0.6465, 0.6215], ["N", 0.3288, 0.3697, 0.1871], ["Mg", 0.7647, 0.2099, 0.4011], ["O", 0.7123, 0.761, 0.3395], ["O", 0.4812, 0.482, 0.767], ["Mg", 0.8531, 0.418, 0.6861], ["O", 0.8183, 0.4416, 0.8562], ["O", 0.8075, 0.3481, 0.3223], ["Mg", 0.2321, 0.1765, 0.587], ["N", 0.9843, 0.7725, 0.1916], ["O", 0.6234, 0.5724, 0.9248], ["Mg", 0.0236, 0.2918, 0.7839], ["O", 0.4497, 0.742, 0.8691], ["O", 0.8136, 0.9962, 0.1439], ["Mg", 0.6622, 0.8802, 0.4599], ["Mg", 0.4452, 0.117, 0.7934], ["N", 0.223, 0.1849, 0.07], ["Mg", 0.623, 0.4282, 0.5021], ["Mg", 0.2462, 0.2093, 0.8875], ["O", 0.4773, 0.8772, 0.4482], ["N", 0.3878, 0.126, 0.461], ["O", 0.6168, 0.7415, 0.5528], ["Mg", 0.7064, 0.6044, 0.0633], ["O", 0.0691, 0.02, 0.1094], ["N", 0.5772, 0.2514, 0.7852], ["O", 0.2312, 0.3358, 0.4339], ["O", 0.6339, 0.2499, 0.511], ["Mg", 0.5001, 0.9052, 0.8769], ["Si", 0.9738, 0.7135, 0.5468], ["N", 0.4503, 0.4173, 0.5081], ["O", 0.0838, 0.2503, 0.6241], ["N", 0.0062, 0.7547, 0.6839], ["O", 0.2642, 0.9962, 0.2007], ["O", 0.6318, 0.0011, 0.5904], ["Mg", 0.8579, 0.1429, 0.0695], ["Mg", 0.3381, 0.7244, 0.0037], ["O", 0.7986, 0.489, 0.1429], ["N", 0.9406, 0.2882, 0.1184], ["Mg", 0.698, 0.1998, 0.6642], ["Mg", 0.3772, 0.7824, 0.7257], ["Mg", 0.4602, 0.9966, 0.567], ["Si", 0.347, 0.2598, 0.0951], ["O", 0.7031, 0.482, 0.6433], ["O", 0.1387, 0.1679, 0.2868], ["Mg", 0.2855, 0.9539, 0.0241], ["Mg", 0.1088, 0.8775, 0.6038], ["Si", 0.725, 0.4363, 0.255], ["O", 0.0788, 0.6304, 0.4942], ["O", 0.3423, 0.2302, 0.7154], ["O", 0.6341, 0.8655, 0.7837], ["Si", 0.6998, 0.963, 0.7103], ["O", 0.1213, 0.5215, 0.1343], ["Si", 0.8976, 0.825, 0.7541], ["N", 0.7097, 0.2174, 0.0005], ["Si", 0.2609, 0.9715, 0.7519], ["Si", 0.3152, 0.4394, 0.4709], ["O", 0.1429, 0.3411, 0.889], ["Mg", 0.074, 0.6712, 0.0772], ["Mg", 0.4118, 0.536, 0.635], ["Si", 0.6358, 0.6499, 0.3212], ["N", 0.921, 0.1602, 0.4582], ["Mg", 0.8895, 0.0632, 0.7962], ["O", 0.2917, 0.5392, 0.3705], ["N", 0.2332, 0.0349, 0.8775], ["Mg", 0.466, 0.4841, 0.2002], ["O", 0.1887, 0.0195, 0.6379], ["Mg", 0.9184, 0.581, 0.8269], ["N", 0.3859, 0.6974, 0.5817], ["Mg", 0.8946, 0.9881, 0.4934], ["Mg", 0.459, 0.58, 0.8914], ["N", 0.6678, 0.1453, 0.2752], ["N", 0.7221, 0.0789, 0.7945], ["N", 0.2362, 0.7899, 0.3441], ["O", 0.45, 0.1763, 0.1477], ["O", 0.3808, 0.2948, 0.9626], ["O", 0.8668, 0.6269, 0.5273], ["Mg", 0.1425, 0.506, 0.8558]]}, "structure_after_r2scan": {"lattice_angstrom": [[11.85, -0.086, -0.214], [-0.086, 11.908, 0.23], [-0.214, 0.23, 11.38]], "sites_fractional": [["Mg", 0.245, 0.6538, 0.4935], ["Mg", 0.8748, 0.8597, 0.0498], ["Si", 0.176, 0.0892, 0.1745], ["Mg", 0.0694, 0.0154, 0.9374], ["O", 0.0238, 0.4235, 0.3363], ["Mg", 0.0986, 0.7771, 0.8594], ["O", 0.612, 0.9431, 0.2033], ["Mg", 0.072, 0.731, 0.3488], ["O", 0.1941, 0.7989, 0.029], ["Mg", 0.0821, 0.4598, 0.5798], ["O", 0.3769, 0.5988, 0.1351], ["Mg", 0.5408, 0.1674, 0.3652], ["O", 0.8069, 0.7135, 0.7717], ["O", 0.5024, 0.6746, 0.3742], ["Mg", 0.8678, 0.8207, 0.3134], ["Si", 0.7249, 0.0197, 0.237], ["Mg", 0.1361, 0.8615, 0.182], ["N", 0.9844, 0.8343, 0.4621], ["N", 0.3988, 0.9612, 0.7238], ["O", 0.8691, 0.2365, 0.686], ["Mg", 0.9681, 0.4463, 0.1735], ["Mg", 0.9922, 0.2484, 0.3027], ["N", 0.955, 0.8916, 0.8778], ["Mg", 0.8818, 0.4878, 0.4148], ["O", 0.726, 0.7816, 0.0223], ["O", 0.9837, 0.1555, 0.9035], ["Mg", 0.5903, 0.8107, 0.1137], ["Si", 0.4897, 0.7451, 0.5006], ["O", 0.0126, 0.4709, 0.7355], ["Mg", 0.4367, 0.3321, 0.8138], ["O", 0.2892, 0.5665, 0.9162], ["O", 0.7847, 0.9627, 0.361], ["Si", 0.9502, 0.2507, 0.5666], ["O", 0.6009, 0.3925, 0.1924], ["Mg", 0.2672, 0.4844, 0.0668], ["O", 0.5363, 0.0692, 0.9312], ["O", 0.4418, 0.8843, 0.0467], ["O", 0.0457, 0.629, 0.9192], ["Mg", 0.6713, 0.7369, 0.8645], ["Si", 0.6384, 0.159, 0.8736], ["O", 0.2137, 0.8364, 0.7458], ["Mg", 0.2967, 0.2217, 0.3447], ["Mg", 0.6539, 0.4705, 0.8077], ["N", 0.8336, 0.9303, 0.6617], ["Mg", 0.3298, 0.9198, 0.3536], ["Mg", 0.4726, 0.2539, 0.5808], ["Mg", 0.0725, 0.2618, 0.0274], ["O", 0.2508, 0.4923, 0.5938], ["N", 0.6871, 0.5294, 0.3618], ["O", 0.9239, 0.3862, 0.541], ["Mg", 0.6131, 0.2436, 0.1266], ["Mg", 0.5051, 0.0305, 0.101], ["Mg", 0.8122, 0.3658, 0.0038], ["O", 0.5994, 0.6545, 0.1796], ["Mg", 0.3434, 0.6667, 0.2806], ["Mg", 0.1794, 0.4361, 0.2843], ["Mg", 0.7365, 0.6497, 0.6127], ["N", 0.3241, 0.3578, 0.2005], ["Mg", 0.7658, 0.2177, 0.3929], ["O", 0.7134, 0.761, 0.3456], ["O", 0.4875, 0.4781, 0.7815], ["Mg", 0.8471, 0.4178, 0.6877], ["O", 0.8192, 0.4519, 0.8552], ["O", 0.8042, 0.3601, 0.3216], ["Mg", 0.2227, 0.1884, 0.5927], ["N", 0.9815, 0.7672, 0.1899], ["O", 0.6297, 0.5851, 0.924], ["Mg", 0.0205, 0.2957, 0.7909], ["O", 0.4476, 0.7415, 0.8749], ["O", 0.8178, 0.0035, 0.1341], ["Mg", 0.6609, 0.8856, 0.4527], ["Mg", 0.4318, 0.1125, 0.7924], ["N", 0.226, 0.1814, 0.0732], ["Mg", 0.62, 0.4284, 0.5016], ["Mg", 0.2453, 0.2121, 0.8872], ["O", 0.4741, 0.8773, 0.4471], ["N", 0.4011, 0.1325, 0.4609], ["O", 0.6177, 0.748, 0.5569], ["Mg", 0.7125, 0.6201, 0.0653], ["O", 0.0773, 0.0115, 0.1123], ["N", 0.5628, 0.2311, 0.7582], ["O", 0.2329, 0.3254, 0.4512], ["O", 0.6381, 0.2568, 0.497], ["Mg", 0.4995, 0.9051, 0.8763], ["Si", 0.976, 0.7125, 0.5499], ["N", 0.4501, 0.4161, 0.5179], ["O", 0.0773, 0.2576, 0.631], ["N", 0.0024, 0.7553, 0.6896], ["O", 0.2724, 0.9888, 0.2015], ["O", 0.6341, 0.0083, 0.5811], ["Mg", 0.8562, 0.1496, 0.0517], ["Mg", 0.3345, 0.7139, 0.0038], ["O", 0.7959, 0.4944, 0.1398], ["N", 0.9392, 0.2882, 0.1196], ["Mg", 0.6951, 0.1902, 0.651], ["Mg", 0.3718, 0.7835, 0.7254], ["Mg", 0.4641, 0.0007, 0.5635], ["Si", 0.348, 0.2567, 0.103], ["O", 0.7013, 0.4893, 0.6413], ["O", 0.1448, 0.1534, 0.2923], ["Mg", 0.2881, 0.9436, 0.0242], ["Mg", 0.1052, 0.8787, 0.6014], ["Si", 0.7179, 0.443, 0.2512], ["O", 0.0796, 0.6305, 0.5037], ["O", 0.3264, 0.2307, 0.7284], ["O", 0.6278, 0.8709, 0.7783], ["Si", 0.7002, 0.9657, 0.7072], ["O", 0.1207, 0.515, 0.1362], ["Si", 0.8974, 0.8279, 0.7535], ["N", 0.7056, 0.23, 0.9826], ["Si", 0.2573, 0.9723, 0.7481], ["Si", 0.3141, 0.4329, 0.4833], ["O", 0.1424, 0.3432, 0.8975], ["Mg", 0.0718, 0.6657, 0.0811], ["Mg", 0.4172, 0.5342, 0.6428], ["Si", 0.6324, 0.6554, 0.3192], ["N", 0.9205, 0.1639, 0.4584], ["Mg", 0.8895, 0.0675, 0.7902], ["O", 0.2886, 0.5311, 0.3759], ["N", 0.2329, 0.0334, 0.8762], ["Mg", 0.4584, 0.4699, 0.2164], ["O", 0.1817, 0.0234, 0.6311], ["Mg", 0.9217, 0.5872, 0.8189], ["N", 0.3894, 0.6939, 0.5845], ["Mg", 0.8974, 0.9899, 0.491], ["Mg", 0.4625, 0.5792, 0.9012], ["N", 0.6761, 0.1464, 0.2637], ["N", 0.7239, 0.0762, 0.7952], ["N", 0.2347, 0.7777, 0.3393], ["O", 0.4543, 0.1761, 0.1575], ["O", 0.3837, 0.3012, 0.9705], ["O", 0.8695, 0.6273, 0.5239], ["Mg", 0.1408, 0.507, 0.8551]]}, "run_times": ["r²SCAN and HSE06 on the channel in our DFT code, 2 runs (3 to 12 atoms): 8 to 30 s each on 16 vCPUs (AMD EPYC, Intel Xeon).", "melt, quench and vibrations of the glass with PET-MAD, 6 runs (133 atoms): 2,337 to 3,149 s each on 4 vCPUs (AMD EPYC).", "r²SCAN relaxation of the glass in our DFT code, 6 runs (133 atoms): 149 to 361 s each on 16 vCPUs (AMD EPYC, Intel Xeon).", "levels of the glass in our DFT code, once with HSE06 and twice with dielectric-dependent PBE0, 6 runs (133 atoms): 225 to 472 s each on 16 vCPUs (AMD EPYC, Intel Xeon).", "melt and quench of the film with PET-MAD, 16 runs (161 atoms): 2,232 to 3,647 s each on 4 vCPUs (AMD EPYC).", "relaxation of the sheet on the film with PET-MAD and D3, 16 runs (197 atoms): 511 to 706 s each on 4 vCPUs (AMD EPYC).", "r²SCAN+rVV10 relaxation of the stack in our DFT code, 16 runs (197 atoms): 86 to 236 s each on 16 vCPUs (AMD EPYC, Intel Xeon)."]}